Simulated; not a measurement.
{"formula": "Na2NpTiS4", "space_group": "P2/m", "property": "refractive index and optical absorption", "method": {"name": "r²SCAN by independent particles, moved to HSE06's gap, without excitons, local fields, phonons or spin–orbit coupling", "program": "dft", "known_error": "We have no test on magnets, and in our tests on 54 other crystals with direct gaps over 1.2 eV, it missed the refractive index measured below the gap by 3% on average."}, "notes": ["Spin–orbit coupling, which is left out, splits a partly filled f shell, and may change the gap and this spectrum markedly.", "HSE06 can hold up moments and open a false gap in a compound that is really a metal, as many with one d electron or a mixed valence are.", "The onsets share the error of HSE06's gap. We have no test on such magnets, and in our tests on four magnetic dioxides of actinides HSE06 missed the measured gap by 0.3 eV on average.", "The remaining notes are on the crystal's structure and ground state.", "A partly filled 5f shell has several states in r²SCAN, and a calculation can end in one that is up to 0.1 eV per atom above the lowest, with another gap and another ranking of the magnetic orders.", "The ground state's moments on neptunium are the spins alone, without the orbital moments that spin–orbit coupling brings. The real moments on neptunium, and their order, may be quite different, or they may vanish.", "r²SCAN puts the filled 5f levels of neptunium too high and the empty ones too low, so the real gap may be much wider than r²SCAN's.", "The ground state's two gaps alone don't show whether spin–orbit coupling has inverted the bands.", "r²SCAN can choose the wrong magnetic order, or give one to a crystal that really has none."], "caution": "Some of these results are doubtful; see the notes after them.", "structure": {"cell": {"a": 6.569, "b": 3.868, "c": 6.998, "beta": 108.54}, "sites": [["Na", "1a", 0, 0, 0], ["Na", "1e", 0.5, 0.5, 0], ["Np", "1f", 0, 0.5, 0.5], ["Ti", "1g", 0.5, 0, 0.5], ["S", "2m", 0.2569, 0, 0.7304], ["S", "2n", 0.2785, 0.5, 0.2865]], "relaxed_in": "r²SCAN", "starting_structure": "a calculated one from the Alexandria database"}, "values": {"refractive_index_at_long_wavelengths": 3.28, "electronic_permittivity": 10.7, "refractive_index_at_589_nm": 2.22, "refractive_index_at_589_nm_by_polarisation": {"along a": 1.61, "perpendicular to the ab plane": 2.46, "along b": 2.98}, "birefringence_at_long_wavelengths": 1.743, "birefringence_at_589_nm": 1.368, "abbe_number": null, "onset_of_direct_absorption_at_1_per_μm_eV": 1.03, "onset_above_band_gap_eV": 0.42, "onset_of_direct_absorption_at_10_per_μm_eV": 1.04, "direct_absorption_at_589_nm_per_μm": 25, "efficiency_of_an_ideal_solar_cell_0.5_μm_thick_by_direct_absorption_percent": 14.2}, "ground_state": {"method": "r²SCAN", "program": "dft", "energy_above_hull_meV_per_atom": 45, "magnetic_order": "antiferromagnetic", "kind_of_order_is_decided_in_this_method": false}, "notes_on_the_results": {"notes": ["Every transition is moved up by 0.71 eV, which makes the least direct gap 1.03 eV, as in HSE06. The band gap in HSE06 is 0.61 eV, and without phonons nothing is absorbed between the two.", "The transition across r²SCAN's least direct gap is weak: its Kane energy 2|p|²/m is 0.36 eV, as a mean over polarisations. No transition at that point up to 3.0 eV higher has a mean Kane energy of 1 eV. But absorption is strong just above that gap, so the transition across the least direct gap doesn't describe the edge.", "Some polarisation reaches 1 per μm at 1.03 eV, and at 1.67 eV all of them do, a spread of 0.64 eV. The first polarisation lies along a and the last nearly perpendicular to the ab plane, 81° apart.", "Up to 8 eV, the mean ε₂, smoothed by 0.1 eV, has peaks of 17 at 1.3 eV, 5.3 at 4.4 eV and 6.0 at 5.1 eV.", "Light of 589 nm lies above the direct gap, so the index there is the real part of a complex one, which we haven't tested and which can change fast with the wavelength. The mean index doesn't rise from 656 nm to 486, where it is 2.04 and 1.90, so it has no Abbe number.", "Sunlight (AM1.5G) offers 61.9 mA/cm² above the band gap of 0.61 eV, of which a film 500 nm thick on a mirror, with no reflection at its front, absorbs 46.5 by direct transitions. With only the radiative loss of a perfect absorber with that gap, a film's efficiency would be 14.2%. That is as uncertain as the absorption near the edge.", "The shift exceeds the gap that it corrects, so the strength of the absorption near the edge is uncertain. Where that absorption is strong, the index is uncertain too, even at long wavelengths. In a magnet one shift for all transitions is crude, and those within an ion's own shell, which colour many such crystals, are missing. With Np, spin–orbit coupling could lower the edge by anything from almost nothing to about 1.2 eV, and no value from this spectrum is corrected for that. If p, d or f levels of Np form a band edge, spin–orbit coupling mixes them, which can brighten a weak or forbidden transition, though not one that parity forbids, and can shrink the spread between polarisations. r²SCAN misplaces the f levels of Np, so the transitions from or to them are unreliable.", "The remaining notes are on the crystal's structure and ground state.", "The magnetic order is undecided, since the lowest states are too close to rank with confidence.", "The gap depends on the order: in r²SCAN and on the same k-points, another state, with a net moment of 5.0 μB per formula unit, has a gap that is 0.08 eV narrower."]}, "run_times": {"this_property": ["HSE06 single point with band energies, 2 runs (16 atoms, 24 k-points, bands at 10 k-points, spin-polarised): 7.7 to 19 min each on 16 vCPUs (Intel Xeon).", "PBEsol+U single point, 2 runs (16 atoms, 8 k-points, spin-polarised): 11 to 42 s each on 4 vCPUs (Intel Xeon).", "PBEsol+U search for the lowest filling of the orbitals (16 atoms, 8 k-points, spin-polarised, light settings): 2.4 min on 4 vCPUs (Intel Xeon).", "r²SCAN single point with independent-particle optics, 2 runs (16 atoms, 192 k-points, spin-polarised): 31 s (1 k-point for the optics, 54 empty bands) and 21 min (99 empty bands, k·p interpolation between the k-points) on 16 vCPUs.", "Together these used 13 vCPU-hours."]}}